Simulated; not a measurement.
{"material": "perovskite KTaO₃ with 1 Na for K in 8 formula units, stress-free", "wanted": "its permittivity, soft modes and gap, as a capacitor's dielectric", "series": ["perovskite KTaO₃ with n times 1 Na for K, with its cations in a quasi-random order, stress-free: the share changes"], "method": "Plane-wave PAW DFT in VASP 6.6.1 (a patched build, r10), at 0 K and without spin, in a neutral periodic cell, K₇NaTa₈O₂₄. It has a cutoff of 600 eV, mostly the GW potentials, a correction for Pulay stress, and 8 k-points, moved a quarter of a step off Γ. The learned potential PET-MAD searched for distortions from 34 shaken starts, and PBEsol relaxed its lowest minimum. Each functional relaxed the atoms and the lattice itself, and went on downhill wherever a vibration at Γ was unstable, alone or with a strain, whose stiffness was taken from the learned potential. So only distortions with this cell's period were tried. Force constants are by central differences: along all 117 directions in PBEsol, and along the soft and polar ones (25 in r²SCAN+rVV10 and 25 in the LDA) in the others, with PBEsol's between the rest. Optical permittivities and Born charges are by perturbation theory, which VASP doesn't have for meta-GGAs. So each permittivity that is labelled r²SCAN+rVV10 has that functional's structure and forces, but PBEsol's optical part and Born charges on that structure. For fields of 1 MV/cm, the atoms are relaxed at fixed strain under the field's forces on their zero-field Born charges, with the symmetry that the field leaves. Gaps are on a finer mesh through Γ. A hybrid's is for the r²SCAN+rVV10 structure, as PBEsol's gap there plus the hybrid's change from it on a coarse mesh. The dielectric-dependent hybrid is PBE0 with its share of exact exchange set to 1 over PBEsol's mean optical permittivity there. In r²SCAN+rVV10 the force on an atom of Na has a numerical ripple as it crosses the real-space grid. That was measured by sliding the whole crystal rigidly, at one k-point, and taken off the force constants, though some of it remains in the structure and in the values in a field. ", "definitions": "Permittivities are relative and at fixed strain, for one domain with classical ions at 0 K, and have no part from moving walls, hopping defects or carriers. a, b and c are the conventional axes of the ideal perovskite structure, as this cell deforms them. Where it shears them, values along a, b and c are along the three perpendicular directions that lie nearest to them. A mean is a third of the trace. A numerical range is for every force constant being 0.1 eV/Å² stiffer or softer, and a permittivity is given as over a value where a direction that carries a dipole is too flat to resolve. The permittivity between two fields is the change in electric displacement over the change in field, each applied to the relaxed cell. An axis's soft mode is the lowest transverse vibration that gives at least a tenth of the ions' permittivity along it, or else the one that gives most. Where several give about a tenth, a slight change in the forces can change which that is. A negative frequency is an imaginary one. A polar distortion is one that allows a polarisation which the ions on their ideal sites wouldn't, and may be only a dopant's off-centring. Shifts are from the nearest ideal sites, less the anions' mean shift. Their polarisation has no part from the electrons, and includes that of the atoms that move around a dopant or vacancy, which isn't ferroelectricity. Space groups hold within 0.012 Å, and coordinations are Hoppe's effective ones. A cell's framework is the bonds of the cations on Ta's sites, up to 1.3 times each one's mean length. The cell counts as its phase while it keeps most of the ideal framework's bonds, gains few others, and keeps roughly its shape, so it may be tilted, distorted, or rebuilt around a dopant.", "known_errors": ["Against measurements, where the first method is judged by marks that were set beforehand. In these checks alone, a cell with any polar distortion counts as having a 1/ε of 0, since none of the measured crystals is ferroelectric.", "1/ε of titanates and KTaO₃ at room temperature, in r²SCAN+rVV10, PBEsol and the LDA: 5 values are off by a mean 46%, 61% and 32%, or with signs −43%, −61% and −12% (mark 20%). That misses. Scored again afterwards, with each polar cell's own permittivity: 5 values are off by a mean 36%, 42% and 32%, or with signs −33%, −41% and −12%.", "1/ε of rutile, titanates and BaZrO₃ under 50 K, in r²SCAN+rVV10, PBEsol and the LDA: 6 values are off by a mean 32%, 49% and 31%, or with signs −27%, −49% and −2.7% (mark 20%). That misses.", "1/ε between undoped oxides or their axes, in r²SCAN+rVV10, PBEsol and the LDA: 20 changes are off by 23%, 24% and 26% of their mean size (mark 50%); the sign is right in 20, 20 and 20 of 20 (mark 80%). That passes. Scored again afterwards, with each polar cell's own permittivity: 20 changes are off by 24%, 26% and 26% of their mean size; the sign is right in 20, 19 and 20 of 20.", "1/ε with doping or alloying, in rutile, perovskites and MgO, where Al in rutile has only a sign, in r²SCAN+rVV10, PBEsol and the LDA: 7 changes are off by 132%, 122% and 136% of their mean size (mark 50%); the sign is right in 8, 5 and 7 of 10 (mark 80%). That misses. Scored again afterwards, with each polar cell's own permittivity: 7 changes are off by 62%, 72% and 63% of their mean size; the sign is right in 8, 6 and 7 of 10.", "Whether a crystal, alloy or strained film is ferroelectric when cold, in r²SCAN+rVV10, PBEsol and the LDA: it's right in 17, 15 and 17 of 19 (mark 80%). That passes.", "SrTiO₃'s permittivity between ±1 MV/cm at room temperature, from a fit that is probably extrapolated, and which of two directions in rutile a field lowers more, in r²SCAN+rVV10, PBEsol and the LDA: 1 value is off by 39%, 54% and 17%, or with signs 39%, 54% and 17% (mark 30%); the sign is right in 1, 1 and 1 of 1 (mark 100%). That misses.", "Undoped oxides' soft modes at room temperature, in r²SCAN+rVV10, PBEsol and the LDA: 11 values are off by a mean 17%, 27% and 15%, or with signs −14%, −27% and −9% (mark 15%). That misses.", "Undoped oxides' lattice constants at room temperature, in r²SCAN+rVV10, PBEsol and the LDA: 12 values are off by a mean 0.2%, 0.3% and 1.2%, or with signs −0.2%, −0.3% and −1.2% (mark 0.5%). That passes.", "Undoped oxides' optical permittivity, which for the first method is PBEsol's on its structure, in r²SCAN+rVV10, PBEsol and the LDA: 7 values are off by a mean 15%, 16% and 15%, or with signs 15%, 16% and 15% (mark 10%). That misses.", "Undoped oxides' gaps, mostly optical ones, in HSE06, the dielectric-dependent hybrid, r²SCAN+rVV10, PBEsol and the LDA: 18 values are off by a mean 8%, 6%, 29%, 42% and 40%, or with signs −2.6%, 3.0%, −29%, −42% and −40% (mark 10%); 11 changes are off by 38%, 20%, 38%, 48% and 43% of their mean size (mark 50%); the sign is right in 10, 11, 10, 9 and 10 of 11 (mark 80%). That passes.", "A ferroelectric cell's permittivity is that of one frozen domain. So a dopant or strain that makes it more polar can lower it here, and yet raise it at room temperature, by bringing the Curie point nearer. No such permittivity has a check against measurements.", "A finer k-mesh moved a soft mode's force constant by up to 0.1 eV/Å² in rutile, anatase and SrTiO₃, which is about 3% of a permittivity of 100, and 30% of one of 1,000. Equivalent axes can differ by as much. Four cases were repeated whole on finer meshes, which moved their gaps by under 1%.", "In the first 63 repeats in Quantum ESPRESSO, with other potentials, PBEsol's 1/ε differed by a median 3%. Soft crystals differed more: KTaO₃'s permittivity was about 330 here and 2,500 there, and BaO's 109 and 75.", "A doped cell is one arrangement, and not an average over them. So the arrangement, and the cell's shape, can decide the sign of a change, and of a trend with the share.", "The learned potential slightly favours polar forms. Of the first 135 cells that were searched again from another seed, two ended lower, by 1 and 4 meV per formula unit. "], "optical_permittivity_along_a_b_c": {"PBEsol on the r²SCAN+rVV10 structure": [5.43, 5.43, 5.43], "PBEsol": [5.43, 5.43, 5.43], "LDA": [5.44, 5.44, 5.44]}, "along c (the most polarisable axis in PBEsol)": {"static_permittivity's_numerical_range": {"r²SCAN+rVV10": [219, 276], "PBEsol": [303, 418], "LDA": [181, 235]}}, "its_share_of_the_ions'_permittivity": {"r²SCAN+rVV10": [0.79, 0.79, 0.79], "PBEsol": [0.91, 0.91, 0.91], "LDA": [0.61, 0.61, 0.61]}, "the_cell's_lowest_and_highest_optical_vibration_per_cm": {"PBEsol": [52, 927]}, "gap_eV": {"r²SCAN+rVV10": 2.64, "PBEsol": 2.14, "LDA": 2.12, "HSE06": 3.61, "dielectric-dependent hybrid": 3.79}, "dielectric-dependent_hybrid's_share_of_exact_exchange": 0.184, "space_group": {"r²SCAN+rVV10": "Pm-3m", "PBEsol": "Pm-3m", "LDA": "Pm-3m"}, "a_b_c_A": {"r²SCAN+rVV10": [3.977, 3.977, 3.977], "PBEsol": [3.982, 3.982, 3.982], "LDA": [3.953, 3.953, 3.953]}, "angles_deg": {"r²SCAN+rVV10": [90.0, 90.0, 90.0], "PBEsol": [90.0, 90.0, 90.0], "LDA": [90.0, 90.0, 90.0]}, "volume_per_formula_unit_A3": {"r²SCAN+rVV10": 62.88, "PBEsol": 63.13, "LDA": 61.76}, "mean_polar_shift_of_Ta_along_a_b_c_A": {"r²SCAN+rVV10": [0.0, 0.0, 0.0], "PBEsol": [0.0, 0.0, 0.0], "LDA": [0.0, 0.0, 0.0]}, "mean_angle_at_the_anions_that_join_octahedra_deg": {"r²SCAN+rVV10": 179.6, "PBEsol": 179.6, "LDA": 179.7}, "what_explains_them_in_r²SCAN+rVV10": {"by_element": {"K": {"mean_bond_A": 2.814, "shortest_bond_A": 2.805, "coordination": 12.0, "largest_shift_A": 0.0, "mean_PBEsol_born_charge_along_a_b_c_e": [1.15, 1.15, 1.15]}, "Na": {"mean_bond_A": 2.793, "shortest_bond_A": 2.793, "coordination": 12.0, "largest_shift_A": 0.0, "mean_PBEsol_born_charge_along_a_b_c_e": [1.16, 1.16, 1.16]}, "Ta": {"mean_bond_A": 1.988, "shortest_bond_A": 1.984, "coordination": 6.0, "largest_shift_A": 0.01, "mean_PBEsol_born_charge_along_a_b_c_e": [8.74, 8.74, 8.74]}, "O": {"largest_shift_A": 0.02, "mean_PBEsol_born_charge_along_a_b_c_e": [-3.29, -3.29, -3.29]}}, "framework's_bonds": {"ideal": 48, "lost": 0, "new": 0}, "valence_edge": {"over_the_mean_potential_at_the_oxygen_cores_eV": 122.26, "elements'_shares": {"O": 1.0}}, "conduction_edge": {"over_the_mean_potential_at_the_oxygen_cores_eV": 124.9, "elements'_shares": {"Ta": 0.94}}}, "changes": {"from": "perovskite KTaO₃, stress-free", "1000 over the mean static permittivity": {"r²SCAN+rVV10": -0.4, "PBEsol": -0.1, "LDA": -1.3, "methods_agree_on_the_sign": "too close to tell"}, "the gap, in eV": {"r²SCAN+rVV10": 0.02, "PBEsol": 0.02, "LDA": 0.02, "HSE06": 0.03, "dielectric-dependent hybrid": 0.03, "methods_agree_on_the_sign": "too close to tell"}}, "r²SCAN+rVV10_structure": {"cell_A": [[7.953, 0.0, 0.0], [0.0, 7.953, 0.0], [0.0, 0.0, 7.953]], "fractional_positions": {"K": "0.0000 0.0000 0.0000; 0.0000 0.5000 0.0000; 0.0000 0.5000 0.5000; 0.5000 0.0000 0.0000; 0.5000 0.0000 0.5000; 0.5000 0.5000 0.0000; 0.5000 0.5000 0.5000", "Na": "0.0000 0.0000 0.5000", "Ta": "0.2494 0.2494 0.2506; 0.2494 0.2494 0.7494; 0.2494 0.7506 0.2506; 0.2494 0.7506 0.7494; 0.7506 0.2494 0.2506; 0.7506 0.2494 0.7494; 0.7506 0.7506 0.2506; 0.7506 0.7506 0.7494", "O": "0.2494 0.2494 0.0000; 0.0000 0.2483 0.2517; 0.2483 0.0000 0.2517; 0.2483 0.2483 0.5000; 0.0000 0.2483 0.7483; 0.2483 0.0000 0.7483; 0.2494 0.7506 0.0000; 0.0000 0.7517 0.2517; 0.2494 0.5000 0.2506; 0.2483 0.7517 0.5000; 0.0000 0.7517 0.7483; 0.2494 0.5000 0.7494; 0.7506 0.2494 0.0000; 0.5000 0.2494 0.2506; 0.7517 0.0000 0.2517; 0.7517 0.2483 0.5000; 0.5000 0.2494 0.7494; 0.7517 0.0000 0.7483; 0.7506 0.7506 0.0000; 0.5000 0.7506 0.2506; 0.7506 0.5000 0.2506; 0.7517 0.7517 0.5000; 0.5000 0.7506 0.7494; 0.7506 0.5000 0.7494"}}, "run_times": ["a search with the learned potential PET-MAD, 3 runs (20 to 40 atoms): 94 to 137 s each on 16 vCPUs (AMD EPYC, Intel Xeon).", "PBEsol relaxation in VASP, 2 runs (40 atoms): 634 to 645 s each on 32 vCPUs (AMD EPYC, Intel Xeon).", "PBEsol forces on displaced atoms in VASP (40 atoms): 901 s on 32 vCPUs (AMD EPYC).", "r²SCAN+rVV10 relaxation in VASP, 2 runs (40 atoms): 1,097 to 1,649 s each on 32 vCPUs (AMD EPYC).", "PBEsol permittivity and Born charges by perturbation theory in VASP, 2 runs (40 atoms): 1,087 to 1,174 s each on 32 vCPUs (AMD EPYC).", "r²SCAN+rVV10 forces on displaced atoms in VASP (40 atoms): 1,130 s on 32 vCPUs (AMD EPYC).", "r²SCAN+rVV10 forces on a crystal that slides across the grid in VASP, 3 runs (20 to 40 atoms): 260 to 404 s each on 16 vCPUs (AMD EPYC, Intel Xeon).", "r²SCAN+rVV10 relaxation under constant forces in VASP, 2 runs (40 atoms): 963 to 1,606 s each on 32 vCPUs (AMD EPYC, Intel Xeon).", "r²SCAN+rVV10 levels on a fine mesh in VASP (40 atoms): 517 s on 32 vCPUs (Intel Xeon).", "PBEsol relaxation under constant forces in VASP (40 atoms): 462 s on 32 vCPUs (AMD EPYC).", "PBEsol levels on a fine mesh in VASP, 2 runs (40 atoms): 310 to 552 s each on 32 vCPUs (AMD EPYC, Intel Xeon).", "LDA relaxation in VASP (40 atoms): 548 s on 32 vCPUs (AMD EPYC).", "LDA forces on displaced atoms in VASP (40 atoms): 445 s on 32 vCPUs (AMD EPYC).", "LDA permittivity and Born charges by perturbation theory in VASP (40 atoms): 1,137 s on 32 vCPUs (AMD EPYC).", "LDA relaxation under constant forces in VASP (40 atoms): 379 s on 32 vCPUs (AMD EPYC).", "LDA levels on a fine mesh in VASP (40 atoms): 1,053 s on 32 vCPUs (Intel Xeon).", "HSE06 single point in VASP, 3 runs (20 to 40 atoms): 420 to 2,549 s each on 32 vCPUs (AMD EPYC, Intel Xeon).", "dielectric-dependent hybrid single point in VASP (40 atoms): 1,020 s on 32 vCPUs (Intel Xeon).", "PBEsol relaxation in VASP, 5 runs (20 atoms): 74 to 516 s each on 16 vCPUs (AMD EPYC, Intel Xeon).", "PBEsol forces on displaced atoms in VASP, 3 runs (20 atoms): 404 to 520 s each on 16 vCPUs (AMD EPYC, Intel Xeon).", "r²SCAN+rVV10 relaxation in VASP, 2 runs (20 atoms): 527 to 1,005 s each on 16 vCPUs (AMD EPYC, Intel Xeon).", "PBEsol permittivity and Born charges by perturbation theory in VASP, 2 runs (20 atoms): 509 to 524 s each on 16 vCPUs (AMD EPYC).", "r²SCAN+rVV10 forces on displaced atoms in VASP, 5 runs (20 atoms): 503 to 849 s each on 16 vCPUs (AMD EPYC, Intel Xeon).", "LDA relaxation in VASP, 2 runs (20 atoms): 160 to 279 s each on 16 vCPUs (AMD EPYC).", "LDA forces on displaced atoms in VASP, 3 runs (20 atoms): 144 to 421 s each on 16 vCPUs (AMD EPYC).", "PBEsol levels on a fine mesh in VASP, 2 runs (20 atoms): 158 to 189 s each on 16 vCPUs (AMD EPYC)."]}